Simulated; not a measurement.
{"formula": "BiI3", "space_group": "R-3", "property": "point defect", "of": {"defect": "interstitial H"}, "method": {"name": "HSE06 supercell at one k-point, with the atoms held where r²SCAN+rVV10 left them after a search in PBEsol, and corrected for its size", "program": "VASP 6.6.1, with our DFT code for the band gap and the permittivities, and pydefect 0.10.1 for the correction", "known_error": "Hydrogen's levels were 0.09 eV from measured ones on average in eight semiconductors, though in wide gaps it came out deep where a shallow state is also seen."}, "notes": ["Charges from +1 to −3 were calculated, in a supercell of 48 atoms whose images lie 13.5 Å apart. There, at one mean-value k-point, away from Γ, VASP relaxed 18 defect structures with PBEsol, and then, with r²SCAN+rVV10, the best at each charge that the defect held. A relaxation stops, often at its first step in the second functional, once it is predicted to gain under 4 meV more in the first or 8 meV in the second, and that gain is counted. One that runs out of steps may have up to 50 meV left. The size correction (after Kumagai and Oba) uses a static permittivity of 6.1 to 16.1 by axis.", "The study in r²SCAN has these doubts. A charge more negative than −1 would be unusual for this defect, and isn't counted. Its last electrons may be trapped on the host's atoms beside it. Whether a charge more negative than −1 is stable isn't known, since that turns on an energy that this method can't give. The hybrid ran only on its structures, so a level beside a charge of −3 isn't settled here either.", "Only the nearest neighbours are listed, so longer bonds may be left out.", "In such a compound of Bi, HSE06's gap may be too wide as well as too narrow, and the levels' depths err with it.", "The remaining notes are on the crystal's structure and ground state.", "Without spin–orbit coupling, the gap in r²SCAN+rVV10 of a compound of Pb, Bi or Po can be far wider than the real one, as it is in PbTe and Bi₂Te₃.", "With spin–orbit coupling a gap in r²SCAN+rVV10 is usually too narrow, so it needn't be nearer the real one than the gap without."], "caution": "Some of these results are doubtful; see the notes after them.", "values": {"host_band_gap_eV": 3.08, "stable_charges": [1, -1], "further_charges_may_be_stable": true, "transition_levels": [{"charges": "+1/-1", "above_valence_band_eV": 1.94, "below_conduction_band_eV": 1.14}]}, "structure": {"cell": {"a": 7.55, "c": 20.871}, "sites": [["Bi", "6c", 0, 0, 0.1666], ["I", "18f", 0.0033, 0.3353, 0.9198]], "relaxed_in": "r²SCAN+rVV10", "starting_structure": "a measured one from the Crystallography Open Database"}, "ground_state": {"method": "r²SCAN+rVV10", "program": "our DFT code", "energy_above_hull_meV_per_atom": 0, "magnetic_order": "none"}, "notes_on_the_results": {"notes": ["VASP then ran HSE06 on six of the defect's structures and on the perfect cell, with the atoms held. Those are the states that were stable in r²SCAN or might become so, and the hybrid hasn't tested any other charge. The valence-band top is the perfect cell's highest level, moved by r²SCAN's step from its k-point to the true top, and the gap of 3.1 eV is HSE06's by our DFT code. These values leave out spin–orbit coupling, which narrows the ground state's gap by 1.22 eV.", "As the Fermi level rises through the gap, the defect's charge seems to go from +1 to −1, then −3. (+1/−1) lies 1.94 eV above the valence-band top and 1.14 eV below the conduction-band bottom. It takes more than one electron at once (negative U), and there the charge 0 lies 0.43 eV higher. (−1/−3) isn't settled, and came out 2.72 eV above the valence-band top and 0.36 eV below the conduction-band bottom. It takes more than one electron at once (negative U), and there the charge −2 lies 0.34 eV higher.", "Counting from the valence-band top, the study from r²SCAN+rVV10's energies, in the same gap, has (+1/−1) at 1.85 eV; (−1/−3) at 2.77 eV. Not all of that study's levels are settled.", "At a charge of +1, it has 1 I at 1.72 Å. At a charge of −1, it has 2 Bi at 2.03 Å. At a charge of −3, it has 1 Bi at 1.79 Å, and one Bi atom has moved 1.4 Å off its site."]}, "run_times": {"this_property": ["Our DFT code, r²SCAN single point, 2 runs (8 atoms): 5 s (3×3×3 k-mesh) and 10 s (5×5×5 k-mesh) on 4 vCPUs (AMD EPYC).", "Our DFT code, r²SCAN single point with band energies, 3 runs (8 atoms, 3×3×3 k-mesh): from 9 s (bands at 25 k-points) to 12 s (bands at 52 k-points) on 4 vCPUs (AMD EPYC), summing to 32 s.", "Our DFT code, HSE06 single point with band energies (8 atoms, 3×3×3 k-mesh, bands at 4 k-points): 55 s on 16 vCPUs (AMD EPYC).", "Our DFT code, r²SCAN single point with band energies (8 atoms, 4×4×4 k-mesh, bands at 4 k-points): 13 s on 4 vCPUs (AMD EPYC).", "Our DFT code, r²SCAN DFPT Γ-point phonons, permittivity and Born charges with their ground state (8 atoms, 4×4×4 k-mesh, further k-points of its own for the field's response): 80 s on 4 vCPUs (AMD EPYC 9R45).", "pydefect, finite-size charge corrections, 33 runs: 2 to 3 s each on 4 vCPUs, summing to 74 s.", "Its runs, timed or not, include those on the perfect crystal, and the semilocal search for the defect's structures."]}}